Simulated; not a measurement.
{"material": "amorphous SiO₂/largely crystalline HfO₂ with an oxide layer of 50% Hg and 50% Sn", "family": "dipole layers between amorphous silica and largely crystalline hafnia", "design": {"dopant": "Hg", "codopant": "Sn", "share": 50}, "added_cations_1e14_per_cm2": {"Hg": 3.63, "Sn": 3.63}, "method": "Learned potentials made this structure. NEP89 quenched the two films, and PET-MAD relaxed them, and then, with every mass set to 25 u, melted the middle of the stack at 5000 K, held it at 3200 K for 4.5 ps, cooled it to 1400 K in 9 ps and then to 100 K, and relaxed it. r²SCAN at 500 eV (PAW, Γ point, dipole correction) then relaxed it for up to 12 steps, towards 0.12 eV/Å. Atoms tagged 0 stayed where the potentials put them, and those tagged 2 moved as one body. The undoped stacks' and crystalline oxides' values were calculated beforehand in the DFT code, with the same PAW files. A threshold shift is the vacuum step of a blank, which is the same stack with a layer of HfO₂, less this stack's.", "check_against_measurements": "This method missed its check: for six elements, differences between mean shifts were 0.32 V off, where 0.25 was allowed and predicting no change gives 0.44. That supports a large change's direction, and not its size. The other quantities are unchecked. No measured shift was compared for Hg. No measured shift was compared for Sn.", "limits": "There is no silicon channel, gate metal or fixed charge, and the layer was put at the interface by hand. The potentials have no explicit long-range electrostatics. PET-MAD's energies favour large dipoles more than r²SCAN's do, so it probably exaggerates differences between layers. The slab's free faces can set its gap. The melt's height is fixed by an assumed volume for each oxide, which the added thickness mostly repeats.", "note": "This is one small glass. Its step scatters from glass to glass by 0.6 to 1.2 V, depending on the layer, so only the mean of many is a prediction. A state's shares are as the DFT code divides it among the atoms, and another division would give other shares.", "zero_of_the_shifts": "The blank only adds HfO₂ to HfO₂, which should shift nothing, yet its vacuum step lies 0.26 ± 0.05 V from that of the stack with no layer, for an unknown cause. So the zero of these shifts is unsure by about that much, and those from the blank were mostly more negative than the measured ones.", "threshold_shift_of_all_cells_V": {"mean": -0.387, "standard_error": 0.074, "cells": 104, "mean_from_the_stack_with_no_layer": -0.126}, "r2SCAN": {"vacuum_step_hafnia_less_silica_eV": -1.83, "slab_gap_eV": 3.061, "highest_filled_state_shares": {"O": 0.68, "Si": 0.01, "Hf": 0.02, "Sn": 0.0, "Hg": 0.29}, "lowest_empty_state_shares": {"O": 0.52, "Si": 0.01, "Hf": 0.05, "Sn": 0.07, "Hg": 0.36}, "threshold_shift_V": 0.207, "largest_force_left_eV_per_angstrom": 0.889, "dopants": {"Hg": {"effective_coordination_number": 1.82, "oxygen_bond_angstrom": 2.118, "share_of_its_oxygens_on_Si": 0.33, "share_of_its_oxygens_on_Hf": 0.5}, "Sn": {"effective_coordination_number": 5.2, "oxygen_bond_angstrom": 2.032, "share_of_its_oxygens_on_Si": 0.4, "share_of_its_oxygens_on_Hf": 0.6}}, "Si_O_Si_bridges": 43, "oxygens_on_one_Si": 10, "O_O_bonds": 1}, "structure_from_the_learned_potentials": {"cell_angstrom": [10.5, 10.5, 29.0], "elements": "O Si O Si O O O Si Si Si Si O O O O O O O Si O O O O O O O O Si Si O O O Si Si Si Si O O O O O Si O Si Si O O Si O O O Si Si Si O O Si O O O O O O O O O O Si Si O O Si O O O O Hf O Hf O Hf O O O O O O O Hf O O O O Hf O Hf Hf Hf Hf Hf O O O O O O O O Hf Hf O O O O O O O O Hf Hf O O Hf O Hf O O Hf O Hf O Hf O O Hf O Hf O Hf Hf O Hf O O O Sn Hg Sn O O O O O Sn O O O O Hg O Hg Sn O Hg", "tags": "11100011011101111000110011011101001011001111000111100000000100000100000112211211111112122112122122112222121111211122211212222222211211212212112211111111111111111111", "positions_angstrom": [[3.503, 7.372, 15.726], [3.405, 1.99, 11.953], [7.644, 2.622, 12.045], [8.991, 2.382, 6.282], [5.299, 9.043, 7.182], [9.316, 6.219, 5.196], [3.471, 0.752, 13.005], [8.34, 1.147, 11.825], [4.609, 7.704, 7.765], [1.608, 4.434, 13.023], [6.284, 2.933, 11.253], [1.898, 9.73, 9.953], [9.418, 9.768, 7.544], [0.746, 3.764, 14.176], [5.721, 6.924, 11.191], [3.395, 7.71, 11.897], [7.03, 5.41, 9.546], [3.86, 3.095, 8.07], [1.38, 1.75, 6.641], [6.755, 5.609, 5.189], [7.478, 2.263, 16.634], [4.388, 7.878, 9.329], [10.026, 8.776, 5.195], [5.055, 3.831, 5.93], [5.771, 4.412, 11.522], [6.476, 2.617, 9.673], [8.08, 2.36, 7.636], [4.61, 8.112, 10.915], [0.758, 5.474, 10.254], [1.365, 6.988, 10.175], [10.437, 7.407, 7.394], [7.962, 3.81, 19.345], [5.292, 5.45, 5.862], [2.692, 6.386, 6.213], [2.511, 0.606, 9.317], [8.342, 5.941, 8.822], [4.33, 5.19, 9.501], [9.733, 5.515, 9.602], [0.071, 2.704, 6.555], [8.96, 0.892, 5.578], [2.298, 5.747, 13.631], [10.275, 0.77, 14.102], [0.649, 4.91, 11.769], [0.99, 8.532, 10.647], [9.948, 10.167, 6.046], [8.339, 5.241, 7.381], [8.464, 3.611, 5.363], [7.488, 1.56, 8.951], [8.47, 1.042, 10.164], [0.654, 8.649, 12.207], [5.074, 2.004, 11.82], [4.161, 2.634, 6.548], [5.199, 0.071, 7.696], [8.218, 5.172, 5.762], [0.951, 0.298, 6.043], [2.693, 2.35, 5.876], [10.4, 7.28, 5.763], [2.547, 5.174, 7.307], [3.906, 0.121, 8.675], [10.089, 8.773, 9.845], [8.208, 7.57, 8.663], [5.4, 6.366, 7.229], [3.919, 6.022, 5.179], [6.625, 0.3, 8.404], [1.715, 1.569, 8.205], [2.757, 1.624, 10.54], [4.995, 1.237, 6.57], [9.597, 8.398, 8.394], [3.162, 4.442, 8.634], [3.12, 7.67, 7.107], [1.366, 6.71, 5.362], [5.665, 5.527, 10.373], [1.814, 4.429, 9.546], [1.847, 9.7, 23.816], [1.848, 6.202, 23.821], [9.884, 1.943, 15.221], [4.382, 4.519, 19.561], [1.846, 2.699, 23.817], [6.692, 9.843, 18.737], [7.853, 0.997, 19.235], [3.907, 1.332, 19.731], [0.31, 6.157, 20.162], [3.382, 6.082, 18.711], [5.437, 6.221, 20.215], [9.323, 10.079, 14.751], [4.252, 4.452, 21.807], [2.728, 8.506, 18.674], [9.502, 4.457, 21.806], [2.998, 7.95, 23.392], [5.371, 8.386, 18.004], [0.143, 9.67, 20.149], [9.506, 7.95, 21.808], [1.672, 5.126, 16.666], [2.994, 0.95, 23.389], [6.773, 0.952, 22.004], [9.773, 4.416, 19.323], [0.412, 9.7, 22.287], [5.663, 6.201, 22.291], [2.245, 6.855, 17.234], [9.951, 7.822, 19.381], [9.499, 0.956, 21.804], [1.527, 4.452, 22.002], [9.538, 9.704, 23.755], [9.536, 2.704, 23.757], [5.297, 1.039, 18.299], [9.54, 6.202, 23.763], [3.05, 3.078, 19.521], [6.37, 7.291, 15.794], [1.604, 10.057, 17.701], [5.193, 8.994, 15.991], [6.777, 4.453, 22.001], [10.016, 0.253, 17.731], [7.061, 9.888, 16.725], [5.272, 5.563, 13.974], [4.248, 0.951, 21.807], [7.099, 6.201, 23.82], [4.289, 9.702, 23.765], [9.061, 6.201, 18.426], [1.03, 3.256, 16.118], [8.244, 0.952, 23.389], [2.196, 0.526, 19.248], [4.289, 6.199, 23.76], [8.248, 7.951, 23.391], [1.532, 7.951, 22.001], [2.995, 4.449, 23.391], [7.096, 2.704, 23.818], [6.779, 7.95, 22.003], [5.659, 2.703, 22.291], [7.098, 9.7, 23.818], [9.81, 0.943, 19.652], [10.278, 3.525, 17.654], [5.66, 9.7, 22.292], [8.147, 8.66, 19.25], [1.686, 1.354, 16.672], [0.409, 2.702, 22.288], [5.1, 8.555, 13.905], [8.246, 4.452, 23.39], [1.523, 0.951, 22.0], [3.053, 0.972, 15.137], [0.411, 6.202, 22.291], [5.536, 2.782, 20.192], [4.307, 7.846, 19.624], [4.254, 7.957, 21.81], [4.286, 2.701, 23.759], [2.754, 3.358, 12.461], [3.824, 6.935, 13.722], [9.404, 7.752, 12.914], [5.398, 10.383, 12.956], [0.565, 8.089, 17.619], [9.774, 1.089, 12.56], [5.26, 9.675, 20.216], [0.126, 2.662, 20.186], [5.399, 4.1, 17.838], [8.608, 0.7, 16.286], [7.334, 0.079, 12.509], [1.339, 0.509, 14.171], [5.133, 9.6, 11.156], [3.269, 9.873, 16.432], [7.202, 6.636, 13.687], [5.144, 0.363, 14.914], [4.804, 4.43, 15.739], [6.712, 2.607, 18.416], [3.172, 2.924, 15.452], [7.628, 6.69, 17.165]]}, "structure_after_r2SCAN": {"cell_angstrom": [10.5, 10.5, 29.0], "elements": "O Si O Si O O O Si Si Si Si O O O O O O O Si O O O O O O O O Si Si O O O Si Si Si Si O O O O O Si O Si Si O O Si O O O Si Si Si O O Si O O O O O O O O O O Si Si O O Si O O O O Hf O Hf O Hf O O O O O O O Hf O O O O Hf O Hf Hf Hf Hf Hf O O O O O O O O Hf Hf O O O O O O O O Hf Hf O O Hf O Hf O O Hf O Hf O Hf O O Hf O Hf O Hf Hf O Hf O O O Sn Hg Sn O O O O O Sn O O O O Hg O Hg Sn O Hg", "tags": "11100011011101111000110011011101001011001111000111100000000100000100000112211211111112122112122122112222121111211122211212222222211211212212112211111111111111111111", "positions_angstrom": [[3.426, 7.263, 15.789], [3.397, 2.019, 11.924], [7.635, 2.572, 12.063], [8.991, 2.382, 6.282], [5.299, 9.043, 7.182], [9.316, 6.219, 5.196], [3.43, 0.771, 12.97], [8.321, 1.102, 11.798], [4.609, 7.704, 7.765], [1.603, 4.478, 12.943], [6.293, 2.92, 11.253], [1.905, 9.75, 9.953], [9.418, 9.768, 7.544], [0.624, 3.818, 14.019], [5.741, 6.909, 11.176], [3.391, 7.613, 11.894], [7.052, 5.382, 9.566], [3.86, 3.095, 8.07], [1.38, 1.75, 6.641], [6.755, 5.609, 5.189], [7.558, 2.327, 16.548], [4.372, 7.854, 9.329], [10.026, 8.776, 5.195], [5.055, 3.831, 5.93], [5.794, 4.4, 11.542], [6.482, 2.606, 9.679], [8.08, 2.36, 7.636], [4.595, 8.06, 10.911], [0.78, 5.522, 10.182], [1.41, 7.02, 10.065], [10.437, 7.407, 7.394], [8.224, 3.697, 19.044], [5.292, 5.45, 5.862], [2.692, 6.386, 6.213], [2.514, 0.615, 9.302], [8.342, 5.941, 8.822], [4.328, 5.169, 9.528], [9.742, 5.542, 9.594], [0.071, 2.704, 6.555], [8.96, 0.892, 5.578], [2.288, 5.697, 13.73], [10.257, 0.698, 14.061], [0.685, 5.052, 11.728], [1.013, 8.534, 10.604], [9.948, 10.167, 6.046], [8.339, 5.241, 7.381], [8.464, 3.611, 5.363], [7.491, 1.553, 8.937], [8.472, 1.027, 10.15], [0.717, 8.587, 12.179], [5.068, 2.0, 11.823], [4.161, 2.634, 6.548], [5.199, 0.071, 7.696], [8.218, 5.172, 5.762], [0.951, 0.298, 6.043], [2.693, 2.35, 5.876], [10.4, 7.28, 5.763], [2.547, 5.174, 7.307], [3.906, 0.121, 8.675], [10.092, 8.774, 9.847], [8.208, 7.57, 8.663], [5.4, 6.366, 7.229], [3.919, 6.022, 5.179], [6.625, 0.3, 8.404], [1.715, 1.569, 8.205], [2.765, 1.65, 10.514], [4.995, 1.237, 6.57], [9.597, 8.398, 8.394], [3.162, 4.442, 8.634], [3.12, 7.67, 7.107], [1.366, 6.71, 5.362], [5.68, 5.5, 10.374], [1.807, 4.426, 9.532], [1.916, 9.822, 23.764], [1.917, 6.324, 23.769], [9.944, 1.918, 15.176], [4.42, 4.596, 19.56], [1.914, 2.821, 23.765], [6.668, 9.921, 18.685], [7.775, 1.066, 19.226], [3.999, 1.4, 19.69], [0.405, 6.319, 20.128], [3.359, 6.085, 18.695], [5.468, 6.337, 20.147], [9.27, 10.069, 14.735], [4.321, 4.574, 21.755], [2.662, 8.446, 18.645], [9.571, 4.58, 21.754], [3.067, 8.073, 23.34], [5.332, 8.455, 17.976], [0.179, 9.823, 20.067], [9.574, 8.072, 21.755], [1.326, 5.078, 16.881], [3.063, 1.072, 23.337], [6.842, 1.075, 21.952], [9.84, 4.594, 19.529], [0.481, 9.822, 22.235], [5.732, 6.324, 22.239], [2.179, 6.924, 17.323], [9.926, 7.975, 19.409], [9.568, 1.078, 21.752], [1.596, 4.574, 21.95], [9.607, 9.826, 23.703], [9.605, 2.826, 23.705], [5.311, 1.127, 18.195], [9.609, 6.324, 23.711], [3.116, 3.135, 19.501], [6.417, 7.339, 15.793], [1.584, 10.102, 17.719], [5.194, 9.037, 15.969], [6.846, 4.575, 21.949], [9.974, 0.395, 17.733], [7.044, 9.933, 16.682], [5.278, 5.611, 13.979], [4.317, 1.073, 21.755], [7.168, 6.323, 23.768], [4.358, 9.825, 23.713], [8.998, 6.294, 18.587], [1.07, 3.16, 15.851], [8.313, 1.074, 23.337], [2.393, 0.465, 19.215], [4.358, 6.321, 23.708], [8.317, 8.073, 23.339], [1.601, 8.073, 21.949], [3.064, 4.571, 23.339], [7.165, 2.826, 23.766], [6.848, 8.072, 21.951], [5.728, 2.825, 22.239], [7.167, 9.822, 23.765], [9.71, 1.062, 19.652], [10.81, 4.26, 17.584], [5.729, 9.823, 22.24], [8.123, 8.781, 19.271], [1.645, 1.34, 16.65], [0.478, 2.824, 22.236], [4.997, 8.569, 13.929], [8.315, 4.574, 23.338], [1.592, 1.073, 21.948], [3.013, 0.895, 15.072], [0.48, 6.325, 22.239], [5.64, 2.911, 20.114], [4.313, 7.924, 19.608], [4.323, 8.079, 21.758], [4.355, 2.823, 23.707], [2.735, 3.399, 12.398], [3.769, 6.936, 13.737], [9.455, 7.706, 12.828], [5.362, 10.39, 12.914], [0.488, 8.171, 17.605], [9.756, 1.023, 12.538], [5.249, 9.784, 20.157], [0.172, 2.759, 20.066], [5.49, 4.23, 17.799], [8.599, 0.7, 16.236], [7.302, 0.041, 12.486], [1.306, 0.366, 14.169], [5.07, 9.561, 11.168], [3.232, 9.838, 16.418], [7.243, 6.617, 13.571], [5.122, 0.376, 14.875], [5.167, 4.824, 15.863], [6.723, 2.655, 18.305], [2.962, 2.867, 15.225], [7.661, 6.772, 17.206]]}, "run_times": ["melt and quench of 2 cells with the learned potential PET-MAD, 64 runs (164 atoms): 2,399 to 5,592 s each on 4 vCPUs (AMD EPYC, Intel Xeon).", "r²SCAN relaxation, 123 runs (164 atoms): 128 to 1,615 s each on 16 vCPUs (AMD EPYC, Intel Xeon).", "HSE06 single point, 4 runs (164 atoms): 412 to 1,012 s each on 16 vCPUs (AMD EPYC, Intel Xeon)."]}